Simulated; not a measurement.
{"formula": "Ti2Ni5Cu", "space_group": "I4/mmm", "property": "optical response and colour of a metal", "method": {"name": "r²SCAN", "program": "dft", "known_error": "In our tests on 21 metals, its reflectance near 633 nm missed the measured one by 4 percentage points in the median, but by 19 to 28 in copper, TiN and AuAl₂, and in an earlier test by 38 in VN."}, "notes": ["The spectrum is that of independent particles, without local fields or spin–orbit coupling. The free electrons' damping isn't calculated, but taken as 0.1 eV. The transitions between bands are smeared by 0.1 eV, and their lifetimes, which would smooth peaks and dips, are left out.", "A reflectance is a flat surface's at normal incidence, and the colour is that of its mirror reflection in daylight. They and ε are means over polarisations. The film is free-standing and has that mean ε, and the sunlight is AM1.5G. The sphere is far smaller than the wavelength, and a value for a range is a mean over photon energy.", "The lowest plasmon is taken as the first energy at which ε₁ rises through zero with an ε₂ under 2, or under 5 if that zero is sharp. The strongest peak of energy loss can lie far higher. Over 8 eV ε₁ often grazes zero, so the plasmon can be many eV wide, and another zero could have counted. Its energy hasn't been tested against measurement."], "structure": {"cell": {"a": 5.161, "c": 6.989}, "sites": [["Ti", "4c", 0, 0.5, 0], ["Ni", "2a", 0, 0, 0], ["Ni", "8f", 0.25, 0.25, 0.25], ["Cu", "2b", 0, 0, 0.5]], "relaxed_in": "r²SCAN", "starting_structure": "a calculated one from the Alexandria database"}, "values": {"unscreened_plasma_energy_of_free_electrons_eV": 2.64, "polarisation_of_plasmon_and_onset": "none, as they are those of the mean ε", "lowest_plasmon_eV": 13.11, "interband_onset_eV": null, "reflectance_percent": {"450 nm": 66, "550 nm": 66, "633 nm": 66, "650 nm": 66}, "permittivity_at_633_nm": {"ε1": 8.9, "ε2": 53}, "interband_ε2": {"0.5 eV": 12, "0.75 eV": 14, "1 eV": 18, "1.25 eV": 31, "1.5 eV": 42, "2 eV": 53, "3 eV": 23, "5 eV": 7.7}, "colour_CIELAB": {"L*": 85, "a*": 1, "b*": 1, "C*": 1}, "sunlight_absorbed_by_an_opaque_piece_percent": 39, "daylight_through_a_10_nm_film_percent": 9, "width_of_hyperbolic_range_eV": 0.0, "absorption_of_a_small_sphere_in_water_um2_per_um3": {"400 to 700 nm": 7.7, "700 to 1350 nm": 1.8}, "mean_interband_ε2_from_800_to_2500_nm": 23}, "ground_state": {"method": "r²SCAN", "program": "dft", "energy_above_hull_meV_per_atom": 95, "magnetic_order": "none"}, "notes_on_the_results": {"notes": ["The free electrons' plasma energy is 2.64 eV (2.7 across c and 2.6 along c). The mean ε₁ first rises through zero at 0.48 eV, but with an ε₂ of 18 that is too damped to count as a plasmon. The lowest zero that is sharp, or has little loss, is the plasmon at 13.11 eV. By axis, the lowest plasmons are: none under 8 eV (a zero at 0.48 eV is too damped) across c and 7.19 eV (a zero at 0.48 eV is too damped) along c.", "Up to 8 eV, the mean ε₂ of the transitions between bands has local peaks of 53 at 1.9 eV and 5.1 at 7.3 eV. It is already over 1 at 0.3 eV, the lowest energy that is looked at, so no onset is given. A clear window, in which it stays under 1 just above the plasmon, is looked for only where the plasmon lies under 5 eV.", "At 633 nm, depending on the polarisation, it reflects 65% across c and 68% along c, a contrast of 2 points by the unrounded values.", "The absorption of a small sphere of it in water has no strong, clear peak between 0.5 and 5 eV, but rises to 66 μm² per μm³ by 5 eV. The sphere's plasmon needs ε₁ near −3.5 and a small ε₂.", "From 7.20 eV to 7.29 eV, ε₁ is negative for one polarisation and positive for another. But to count as hyperbolic it has to be larger in size than ε₂ in both, and no such range is 0.05 eV wide. Within that stretch it comes nearest at 7.24 eV, where ε is −1.7 + 4.6i across c and 0.23 + 4.5i along c."]}, "run_times": {"this_property": ["r²SCAN single point with independent-particle optics (8 atoms, 9×9×9 k-mesh, 134 bands, k·p interpolation between the k-points): 2.1 min on 4 vCPUs (AMD EPYC)."]}}